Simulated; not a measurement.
{"formula": "NpCl4", "space_group": "I4_1/amd", "property": "electric field gradients and quadrupole couplings", "method": {"name": "r²SCAN+U (U = 1 eV on Np)", "program": "dft", "known_error": "In our tests on 74 crystals, none a known magnet or with a U, 83 quadrupole couplings lay typically 10% from the measured ones, but small ones can be far off, and in four salts with nearly degenerate d orbitals Fe's Mössbauer splittings were mostly 1.6 to 3 times too large."}, "notes": ["The gradients are for atoms at rest. Vzz is the tensor's principal value of largest size. A coupling is the size of eQVzz/h, for the isotope's tabulated quadrupole moment Q (Stone, IAEA, INDC(NDS)-0833, 2021).", "Spin–orbit coupling is left out, which can move the gradients at and beside Np. In our tests it moved some heavy elements' by next to nothing, and Bi's in Bi₂Se₃ by over half.", "The remaining notes are on the crystal's structure and ground state.", "A real form can lie above another if it is made at high pressure or temperature. DFT can also misrank two forms, as r²SCAN puts rutile above anatase, and hcp Co above bcc.", "The ground state's moments on neptunium are the spins alone, without the orbital moments that spin–orbit coupling brings. The real moments on neptunium, and their order, may be quite different, or they may vanish.", "r²SCAN+U can choose the wrong magnetic order, or give one to a crystal that really has none."], "caution": "The crystal's structure or ground state is in some doubt; see the notes after the results.", "values": {"sites": {"Np": {"Vzz_1e21_V_per_m2": null}, "Cl": {"Vzz_1e21_V_per_m2": 6.31, "asymmetry": 0.47, "isotope": "35Cl", "quadrupole_coupling_size_MHz": 12.5, "highest_NQR_line_MHz": 6.45}}}, "structure": {"origin_choice": 2, "cell": {"a": 8.326, "c": 7.612}, "sites": [["Np", "4a", 0, 0.75, 0.125], ["Cl", "16h", 0, 0.0623, 0.1934]], "relaxed_in": "r²SCAN+U (U = 1 eV on Np)", "starting_structure": "a measured one from the Crystallography Open Database"}, "ground_state": {"method": "r²SCAN+U", "program": "dft", "energy_above_hull_meV_per_atom": 7, "magnetic_order": "ferromagnetic"}, "notes_on_the_results": {"notes": ["In 10²¹ V/m², Vzz comes out as +22.4 (asymmetry 0.01) at Np. That isn't given as a value, since the f shell may be partly filled, and this calculation can't be relied on for which of its orbitals are filled.", "By Löwdin's projections, Cl's p orbital along the axis of Vzz holds 1.68 electrons, and the two across it 1.81 each on average. These counts move charge from anions to cations, so they compare only between sites with like neighbours, and to about 0.03 electron. In our tests an imbalance of under 0.2 electron followed the gradient poorly.", "The gradients are those of the magnetic state, whose order, uneven filling of the orbitals or slight distortion can give a site a gradient or an asymmetry that the structure's symmetry forbids. Where it makes a site's atoms differ, the largest is given. Vzz runs from +5.20 to +6.31 at Cl. An NQR line leaves out the hyperfine field of that order, which would split it.", "The remaining notes are on the crystal's structure and ground state.", "The crystal lies 7 meV per atom above another structure of this formula, one built by analogy with a form of UBr₄, in space group C2/m.", "An order of the f orbitals strains the crystal by up to 0.3% and shifts atoms by up to 0.06 Å, which is averaged out in the structure that is given.", "The electrons with a U may settle in several states, and this is the lowest that a search found in this cell."]}, "run_times": {"this_property": ["r²SCAN+U single point with electric field gradients (10 atoms, 256 k-points, spin-polarised): 50 s on 16 vCPUs (AMD EPYC).", "r²SCAN+U single point (10 atoms, 256 k-points, spin-polarised): 45 s on 16 vCPUs (AMD EPYC).", "Together these used 25 vCPU-minutes."]}}